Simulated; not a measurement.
{"material": "GaN with Sc on 16.7% of the cation sites, as a (0001) film at -1% biaxial strain", "wanted": "its permittivity, stiffness and piezoelectric constants", "series": ["GaN with n Sc on cation sites, in a cell of 48 formula units, as a film at -1% strain: the number n changes", "GaN with 8 Sc on cation sites, in a cell of 48 formula units, as a film: the strain changes", "GaN with 8 X on cation sites, in a cell of 48 formula units, as a film at -1% strain: the element X changes"], "method": "Plane-wave PAW DFT in our DFT code, at 0 K, in a neutral periodic cell of 48 formula units, Ga40Sc8N48, with a smooth cutoff centred at 570 eV (510 in HSE06). Structures were searched with the learned potential PET-MAD, and relaxed on the forces of r²SCAN+rVV10. The cations are in one fixed quasi-random arrangement. The film is a bulk cell with no surfaces, whose plane is held at this strain from the same composition's stress-free wurtzite phase (positive is tensile). Its height is free. Values in r²SCAN, PBEsol and LDA are each relaxed again in that functional, on its own lattice. Gaps are between the last filled and the first empty level on four k-points that include Γ, after a search for lower electronic states, and HSE06's are on the r²SCAN+rVV10 structures. Optical permittivities and Born charges are by perturbation theory, on k-points that our DFT code refines. The ions' harmonic response, the stiffness and the Berry phases are by finite differences on a shifted 2×2×2 k-mesh.", "definitions": "Permittivities are relative and at fixed strain, stiffnesses are at fixed field, and piezoelectric constants are the proper ones. All are those of one domain, with no part from moving walls, hopping defects or a change of phase. Axis 3 is c, from a cation to the anion that it bonds along c, and the tensors are averaged about it. d33f = e33/C33 and e31f = e31 − e33·C13/C33 are a clamped film's, kt² = e33²/(e33² + ε₀·ε33·C33), and the sound speed is the longitudinal one at open circuit. Stiffnesses are the slopes of the stress in the strained state, and C13 is that of σ3. The effective polar frequency is that at which one vibration with all the Born charges' strength would give the ions' part of the permittivity. The shifts are means along axis 3, for a field or a strain along it, and linearity is tested only there. Coordinations are Hoppe's effective ones.", "known_errors": ["Mean errors of r²SCAN+rVV10 against measurements at room temperature, with marks that were set beforehand: undoped wurtzites' stiffness, 5% on 15 values (mark 10%); undoped wurtzites' piezoelectric constants, 17% on 6 values (mark 20%); undoped wurtzites' static permittivity, 8% on 5 values (mark 15%); d33 in wurtzite alloys other than AlScN, 57% on 4 values (mark 30%), which misses; their gain in d33, 37% on 6 changes with doping (mark 50%); wurtzites' optical permittivity, 12% on 11 values (mark 10%) and 37% on 5 changes with doping (mark 50%), which misses.", "For GaN alone, the sizes were off by these amounts: static permittivity +0 to +1% (2 values); stiffness −2 to +5% (5 values); optical permittivity +1% (1 value).", "Most alloys' measured values are films' or resonators', and laboratories differ by up to about half, so that error may not all be the method's. Strained films, GaN's piezoelectric constants and hosts other than AlN, GaN and ZnO weren't checked against measurements.", "Against denser k-meshes, in three alloys, the semilocal permittivities, stiffnesses and e33 moved by 0.2% at most, and the shears' e by under 2%.", "In 8 polar cells VASP, along our DFT code's patterns of shifts, differed on average by 12.6% in the ions' part of ε33, 1.2% in e33 and 0.3% in C33.", "In 12 nitride alloys, the standard deviation between two or three quasi-random arrangements was 0 to 8% in e33, 1 to 12% in d33f and 0 to 5% in ε33."], "phases": {"wurtzite": {"static_permittivity_33": {"r²SCAN+rVV10": 11.38, "r²SCAN": 11.48, "PBEsol": 12.03, "LDA": 11.61}, "static_permittivity_11": {"r²SCAN+rVV10": 9.91, "r²SCAN": 9.96, "PBEsol": 10.48, "LDA": 10.15}, "optical_permittivity_33": {"r²SCAN+rVV10": 5.74, "r²SCAN": 5.73, "PBEsol": 6.23, "LDA": 6.09}, "optical_permittivity_11": {"r²SCAN+rVV10": 5.54, "r²SCAN": 5.52, "PBEsol": 6.0, "LDA": 5.87}, "e33_C_per_m2": {"r²SCAN+rVV10": 0.98, "r²SCAN": 0.92, "PBEsol": 0.94, "LDA": 1.01}, "e31_C_per_m2": {"r²SCAN+rVV10": -0.56, "r²SCAN": -0.53, "PBEsol": -0.55, "LDA": -0.58}, "e15_C_per_m2": {"r²SCAN+rVV10": -0.35, "r²SCAN": -0.33, "PBEsol": -0.34, "LDA": -0.36}, "d33f_pm_per_V": {"r²SCAN+rVV10": 2.95, "r²SCAN": 2.77, "PBEsol": 2.96, "LDA": 3.01}, "e31f_C_per_m2": {"r²SCAN+rVV10": -0.92, "r²SCAN": -0.85, "PBEsol": -0.89, "LDA": -0.96}, "thickness_coupling_kt2_percent": {"r²SCAN+rVV10": 2.8, "r²SCAN": 2.4, "PBEsol": 2.5, "LDA": 2.9}, "C33_GPa": {"r²SCAN+rVV10": 333, "r²SCAN": 331, "PBEsol": 316, "LDA": 336}, "C11_GPa": {"r²SCAN+rVV10": 331, "r²SCAN": 329, "PBEsol": 313, "LDA": 331}, "C12_GPa": {"r²SCAN+rVV10": 151, "r²SCAN": 147, "PBEsol": 144, "LDA": 155}, "C13_GPa": {"r²SCAN+rVV10": 120, "r²SCAN": 116, "PBEsol": 115, "LDA": 125}, "C44_GPa": {"r²SCAN+rVV10": 81, "r²SCAN": 82, "PBEsol": 76, "LDA": 79}, "sound_speed_along_c_km_per_s": {"r²SCAN+rVV10": 7.77, "r²SCAN": 7.75, "PBEsol": 7.57, "LDA": 7.71}, "gap_eV": {"r²SCAN+rVV10": 2.84, "r²SCAN": 2.84, "PBEsol": 2.38, "LDA": 2.6, "HSE06": 3.7}, "lattice_constants_A": {"r²SCAN+rVV10": [3.203, 5.234], "r²SCAN": [3.209, 5.245], "PBEsol": [3.206, 5.241], "LDA": [3.176, 5.195]}, "what_explains_them_in_r²SCAN+rVV10": {"c_over_a": 1.634, "mean_u": 0.3771, "least_and_most_buckling_of_a_column_A": [0.51, 0.68], "volume_per_cation_site_A3": 23.25, "density_g_per_cm3": 5.686, "by_element": {"Ga": {"coordination": 4.0, "bond_A": 1.943, "bader_charge_e": 1.66, "born_charge_11_33_e": [2.65, 2.78], "shift_against_N_pm_per_MV_per_cm": 0.24, "shift_against_N_pm_per_percent_of_strain": 0.74}, "Sc": {"coordination": 4.0, "bond_A": 2.06, "bader_charge_e": 1.89, "born_charge_11_33_e": [3.03, 3.24], "shift_against_N_pm_per_MV_per_cm": 0.32, "shift_against_N_pm_per_percent_of_strain": 2.12}, "N": {"coordination": 3.9, "bond_A": 1.957, "bader_charge_e": -1.7, "born_charge_11_33_e": [-2.72, -2.85]}}, "mean_stress_in_the_plane_GPa": -3.9, "effective_polar_frequency_11_33_per_cm": [559, 518], "ions'_part_of_the_permittivity_33": {"linear": 5.64, "between fields of ±1 MV/cm": 5.64}, "with_the_ions_clamped": {"e33_C_per_m2": -0.94, "C33_GPa": 423}, "ions'_part_of_e33_C_per_m2": {"linear": 1.92, "between strains of ±0.5%": 1.92}}}}, "changes": {"from": "GaN with Sc on 16.7% of the cation sites, as a (0001) film at 0% biaxial strain", "the wurtzite phase's static permittivity along c": {"r²SCAN+rVV10": -0.32, "r²SCAN": -0.3, "PBEsol": -0.34, "LDA": -0.33, "methods_agree_on_the_sign": "yes"}, "the wurtzite phase's e33, in C/m²": {"r²SCAN+rVV10": -0.23, "r²SCAN": -0.21, "PBEsol": -0.22, "LDA": -0.23, "methods_agree_on_the_sign": "yes"}, "the wurtzite phase's d33 with its plane clamped, in pm/V": {"r²SCAN+rVV10": -0.94, "r²SCAN": -0.9, "PBEsol": -0.98, "LDA": -0.97, "methods_agree_on_the_sign": "yes"}, "the wurtzite phase's thickness coupling kt², in %": {"r²SCAN+rVV10": -1.5, "r²SCAN": -1.4, "PBEsol": -1.5, "LDA": -1.6, "methods_agree_on_the_sign": "yes"}, "the wurtzite phase's C33, in GPa": {"r²SCAN+rVV10": 23, "r²SCAN": 22, "PBEsol": 22, "LDA": 24, "methods_agree_on_the_sign": "yes"}}, "r²SCAN+rVV10_structure_of_the_wurtzite_phase": {"cell_A": [[9.608, 0.0, 0.0], [0.0, 11.094, 0.0], [0.0, 0.0, 10.468]], "fractional_positions": {"Ga": "0.0010 0.0006 0.0002; 0.1651 0.2485 0.9996; 0.9994 0.1644 0.2501; 0.1631 0.4121 0.2491; 0.9967 0.0001 0.5004; 0.1622 0.2497 0.5001; 0.9989 0.1669 0.7501; 0.1642 0.4134 0.7517; 0.0035 0.5016 0.9983; 0.1621 0.7527 0.0009; 0.0012 0.6698 0.2502; 0.1620 0.9202 0.2485; 0.9973 0.4996 0.5032; 0.1606 0.7531 0.5000; 0.9984 0.6670 0.7495; 0.1621 0.9196 0.7522; 0.3307 0.9999 0.0010; 0.4996 0.2505 0.0025; 0.3312 0.1697 0.2480; 0.5029 0.4093 0.2505; 0.5031 0.2466 0.4979; 0.3316 0.1636 0.7518; 0.3314 0.4953 0.0070; 0.4991 0.7510 0.9987; 0.5013 0.9216 0.2513; 0.5048 0.7519 0.5030; 0.5001 0.9186 0.7498; 0.8342 0.2505 0.9979; 0.6684 0.1636 0.2525; 0.6712 0.9987 0.5013; 0.8339 0.2497 0.5027; 0.6685 0.1658 0.7478; 0.8368 0.4175 0.7519; 0.6656 0.4998 0.9988; 0.8385 0.7496 0.9984; 0.8364 0.9182 0.2519; 0.6718 0.5000 0.5047; 0.8345 0.7496 0.5026; 0.6715 0.6697 0.7510; 0.8373 0.9158 0.7487", "Sc": "0.3322 0.0011 0.4964; 0.5017 0.4113 0.7494; 0.3301 0.6700 0.2422; 0.3312 0.4976 0.4916; 0.3302 0.6693 0.7517; 0.6677 0.0005 0.9969; 0.8364 0.4143 0.2479; 0.6681 0.6701 0.2483", "N": "0.9988 0.0023 0.1867; 0.1630 0.2478 0.1860; 0.9978 0.1651 0.4380; 0.1522 0.4112 0.4343; 0.9990 0.0029 0.6871; 0.1656 0.2479 0.6884; 0.9996 0.1662 0.9367; 0.1666 0.4142 0.9389; 0.0098 0.5068 0.1833; 0.1562 0.7590 0.1849; 0.9985 0.6646 0.4382; 0.1553 0.9153 0.4337; 0.0016 0.5001 0.6904; 0.1555 0.7572 0.6859; 0.0016 0.6656 0.9354; 0.1656 0.9180 0.9391; 0.3318 0.0024 0.1909; 0.5020 0.2444 0.1889; 0.3315 0.1776 0.4334; 0.5134 0.4114 0.4383; 0.3304 0.9982 0.6944; 0.4992 0.2363 0.6831; 0.3331 0.1669 0.9398; 0.4976 0.4167 0.9468; 0.3336 0.4873 0.1953; 0.5006 0.7623 0.1822; 0.3329 0.6778 0.4430; 0.5103 0.9147 0.4372; 0.3258 0.4956 0.6880; 0.5091 0.7545 0.6888; 0.3303 0.6636 0.9538; 0.4905 0.9138 0.9350; 0.6690 0.9997 0.1947; 0.8334 0.2398 0.1838; 0.6701 0.1644 0.4396; 0.8340 0.4155 0.4463; 0.6699 0.9991 0.6906; 0.8339 0.2512 0.6895; 0.6661 0.1767 0.9332; 0.8356 0.4182 0.9405; 0.6598 0.4963 0.1832; 0.8429 0.7559 0.1840; 0.6685 0.6653 0.4466; 0.8344 0.9147 0.4394; 0.6759 0.5047 0.6908; 0.8357 0.7510 0.6886; 0.6680 0.6678 0.9398; 0.8433 0.9125 0.9337"}}, "run_times": ["one phase's search with PET-MAD, and its r²SCAN+rVV10 relaxations in our DFT code (96 atoms): 117 s on 4 vCPUs (AMD EPYC).", "one phase's search with PET-MAD, and its r²SCAN+rVV10 relaxations in our DFT code (96 atoms): 120 s on 8 vCPUs (AMD EPYC).", "one phase's r²SCAN+rVV10 relaxations in our DFT code as a clamped film, with starts and steps from PET-MAD (96 atoms): 130 s on 8 vCPUs (AMD EPYC).", "r²SCAN+rVV10 relaxations and responses to fields and strains, for 1 phase, in our DFT code (96 atoms): 104 s on one H200.", "the phases relaxed again in r²SCAN, in our DFT code, with steps from PET-MAD (96 atoms): 106 s on 8 vCPUs (AMD EPYC).", "r²SCAN relaxations and responses to fields and strains, for 1 phase, in our DFT code (96 atoms): 79 s on one H200.", "the phases relaxed again in PBEsol, in our DFT code, with steps from PET-MAD (96 atoms): 73 s on 8 vCPUs (AMD EPYC).", "PBEsol relaxations and responses to fields and strains, for 1 phase, in our DFT code (96 atoms): 72 s on one H200.", "the phases relaxed again in LDA, in our DFT code, with steps from PET-MAD (96 atoms): 88 s on 8 vCPUs (AMD EPYC).", "LDA relaxations and responses to fields and strains, for 1 phase, in our DFT code (96 atoms): 52 s on one H200.", "HSE06 single points in our DFT code, with a search for lower electronic states (96 atoms): 16 s on one H200."]}